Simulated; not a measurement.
{"formula": "Cd2SiO4", "space_group": "Fddd", "property": "a first look at the mean thermal expansion and, from orthorhombic up, each axis's", "method": {"name": "quasi-harmonic phonons in a learned potential, starting from the crystal as relaxed in r²SCAN", "program": "the learned potential PET-MAD", "settings": {"potential": "PET-MAD"}, "run_in": "PET-MAD", "by_quantity": ["bulk modulus: PET-MAD, Reuss's bound at 300 K, on a structure that the potential relaxed and DFT didn't", "Grüneisen parameter: PET-MAD, quasi-harmonic to first order, on a structure that the potential relaxed and DFT didn't, at 300 K", "heat capacity: PET-MAD, quasi-harmonic to first order, at constant pressure, on a structure that the potential relaxed and DFT didn't, at 300 K", "linear thermal expansion: PET-MAD, quasi-harmonic to first order, on a structure that the potential relaxed and DFT didn't, at 300 K; a mean over directions"], "in_general": "The potential, not DFT, relaxes the crystal, whose phonons are calculated with it pulled and pushed. Grüneisen's relation gives the expansion, at the volume of 0 K. A potential's phonons can change erratically with strain. Which axis expands most is often wrong. The potential gives the forces and stresses. Our own scripts relax the crystal and take its compliance and force constants by finite differences, phonopy interpolates those, and the scripts sum over the modes.", "caveats": ["This first-order formula was chosen here over the full quasi-harmonic one because it matched measured expansions better, and this crystal may have been among those compared."]}, "caution": "Some of these results are doubtful; see the notes after them.", "values": {"mean_linear_thermal_expansion_at_300_K_by_a_learned_potential_in_10⁻⁶/K": 9.0, "mean_linear_thermal_expansion_from_300_to_1000_K_by_a_learned_potential_in_10⁻⁶/K": null, "mean_Grüneisen_parameter_at_300_K_by_a_learned_potential": 1.3, "thermal_pressure_coefficient_at_300_K_by_a_learned_potential_in_MPa/K": 3.19, "Reuss_bulk_modulus_at_300_K_by_a_learned_potential_in_GPa": "116.0 (and 122.3 at 0 K without vibrations)", "heat_capacity_at_constant_pressure_at_300_K_by_a_learned_potential_in_J/(K·mol_of_atoms)": 18.9, "thermal_expansion_along_a_at_300_K_by_a_learned_potential_in_10⁻⁶/K": 5.2, "thermal_expansion_along_b_at_300_K_by_a_learned_potential_in_10⁻⁶/K": 18.1, "thermal_expansion_along_c_at_300_K_by_a_learned_potential_in_10⁻⁶/K": 3.6}, "structure": {"origin_choice": 2, "cell": {"a": 6.013, "b": 9.815, "c": 11.871}, "sites": [["Cd", "16f", 0.125, 0.4407, 0.125], ["Si", "8a", 0.125, 0.125, 0.125], ["O", "32h", 0.0306, 0.2709, 0.4488]], "relaxed_in": "r²SCAN", "starting_structure": "a calculated one from the Materials Project"}, "notes_on_the_results": {"notes": ["Thermal expansion, quasi-harmonic to first order, in the learned potential PET-MAD, which learned r²SCAN. The potential itself relaxed the crystal, to 12.49 Å³ per atom, and every value here is for that structure, which DFT didn't relax. The phonons are on a dense mesh, with the crystal pulled and pushed a little. The axes are those of its cell in Fddd, with a = 6.02, b = 9.79 and c = 11.88 Å. The values along them are very unsure: the length of our pulls alone can part two equivalent directions by 10 × 10⁻⁶/K, as it did when hcp Zr was treated as orthorhombic. It leaves out electrons, spins, defects, melting and other changes of phase, and any anharmonicity beyond the modes' shift with strain.", "At 300 K the mean linear coefficient is 9.0 × 10⁻⁶/K: 5.2 along a, 18.1 along b and 3.6 along c. The mean coefficient is 4.9 at 100 K, 7.7 at 200 K, 9.7 at 400 K, 10.1 at 500 K and 10.5 at 700 K. By 1000 K its length along an axis has changed by over 1.7%, beyond which this first-order theory isn't trusted. At face value, and if the crystal stays solid, it gives an average of 10.2 from 300 to 1000 K, which isn't counted as a result. The modes and the stiffness are kept as at 0 K, so a real crystal's coefficient usually rises further when hot.", "At 300 K the coefficient is the mean Grüneisen parameter, 1.30, times the heat capacity, 2.46 J/(K cm³), over three times the bulk modulus, 118.7 GPa by Reuss's bound, all at the volume that zero-point motion gives at 0 K. The first two multiply to the thermal pressure coefficient, by which the pressure rises at fixed volume: 3.19 MPa/K.", "The lowest third of the modes, at 115 cm⁻¹ on average and with 76% of their kinetic energy on Cd, have a Grüneisen parameter of 1.36, and add 4.1 × 10⁻⁶/K to the mean coefficient. For the middle third (297 cm⁻¹, 78% on O) those are 1.56 and 4.0, and for the highest (709 cm⁻¹, 73% on O) 0.64 and 0.9.", "If the cell were held, the thermal pressure would grow by 2.72 along a, 3.51 along b and 3.10 along c, in MPa/K. The compliances that turn that into strain, at the volume of 0 K, are S₁₁ = 7.91, S₂₂ = 7.80, S₃₃ = 5.55, S₁₂ = −1.84, S₁₃ = −3.18 and S₂₃ = −1.40 per TPa.", "Zero-point motion changes the static crystal's volume by +0.72%, and warming to 300 K by a further +0.51%. That takes the bulk modulus from the static crystal's 122.3 GPa to 116.0. The heat capacity at 300 K is 18.7 J/(K·mol of atoms) at constant volume, and 18.9 at constant pressure."], "on_the_method": {"caveats": ["The phonons are on a dense mesh, with the crystal pulled and pushed a little. The axes are those of its cell in Fddd, with a = 6.02, b = 9.79 and c = 11.88 Å. The values along them are very unsure: the length of our pulls alone can part two equivalent directions by 10 × 10⁻⁶/K, as it did when hcp Zr was treated as orthorhombic. It leaves out electrons, spins, defects, melting and other changes of phase, and any anharmonicity beyond the modes' shift with strain."]}}, "run_times": {"this_calculation": ["The learned potential PET-MAD, relaxation (14 atoms): 14 s on 4 vCPUs (AMD EPYC).", "The learned potential PET-MAD, relaxation, and quasi-harmonic phonons in supercells (14-atom unit cell): 3.4 min on 4 vCPUs (AMD EPYC).", "Together these used 14 vCPU-minutes."]}}